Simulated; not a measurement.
{"formula": "RuTe2", "space_group": "Pa-3", "property": "point defect", "of": {"defect": "F on Te's site"}, "method": {"name": "DD-RSH-CAM supercell at one k-point, with the atoms held where r²SCAN left them after a search in PBEsol, and corrected for its size", "program": "VASP 6.6.1, with our DFT code for the band gap and the permittivities, and pydefect 0.10.1 for the correction", "known_error": "Seventeen donors' levels were 0.19 eV from measured ones on average, but the six deeper than 0.1 eV were 0.4 off and the worst 1.7."}, "notes": ["Those differ slightly, which adds to the error of any difference between the runs, and can by itself fail a check.", "Charges from +1 to −1 were calculated, in a supercell of 48 atoms whose images lie 11.2 Å apart. There, at one mean-value k-point, away from Γ, VASP relaxed 13 defect structures with PBEsol, and then, with r²SCAN, the best at each charge that the defect held. A relaxation stops, often at its first step in the second functional, once it is predicted to gain under 4 meV more in the first or 8 meV in the second, and that gain is counted. One that runs out of steps may have up to 50 meV left. The size correction (after Kumagai and Oba) uses a static permittivity of 23, from our DFT code's perturbation theory with r²SCAN. That functional gives this crystal a direct gap of only 0.51 eV, so the permittivity is a rough one, from a coarse k-mesh that avoids the points of high symmetry.", "Only the nearest neighbours are listed, so longer bonds may be left out.", "A shallow level's depth isn't the hybrid's own, since the model takes its mass and permittivity from the study in r²SCAN.", "The remaining notes are on the crystal's structure and ground state.", "A real form can lie above another if it is made at high pressure or temperature. DFT can also misrank two forms, as r²SCAN puts rutile above anatase, and hcp Co above bcc."], "caution": "The crystal's structure or ground state is in some doubt; see the notes after the results.", "values": {"host_band_gap_eV": 0.58, "stable_charges": [1, 0], "transition_levels": [{"charges": "+1/0", "above_valence_band_eV": 0.58, "below_conduction_band_eV": 0.0, "kind": "shallow donor"}]}, "structure": {"cell": {"a": 6.442}, "sites": [["Ru", "4a", 0, 0, 0], ["Te", "8c", 0.3734, 0.3734, 0.3734]], "relaxed_in": "r²SCAN", "starting_structure": "a measured one from the Crystallography Open Database"}, "ground_state": {"method": "r²SCAN", "program": "our DFT code", "energy_above_hull_meV_per_atom": 11, "magnetic_order": "none"}, "notes_on_the_results": {"notes": ["VASP then ran DD-RSH-CAM on two of the defect's structures and on the perfect cell, with the atoms held. Those are the states that were stable in r²SCAN or might become so, and the hybrid hasn't tested any other charge. The valence-band top is the perfect cell's highest level, moved by r²SCAN's step from its k-point to the true top, and the gap of 0.6 eV is DD-RSH-CAM's by our DFT code. These values leave out spin–orbit coupling, which narrows the ground state's gap by 0.02 eV. DD-RSH-CAM's share of exact exchange falls from 100% at short range to 6% at long range, which is the inverse of the crystal's electronic permittivity, and is half way between at 0.4 Å. Where a band edge is made of d levels whose shell isn't full, DD-RSH-CAM's gap can be far too wide: by 1 to 3 eV in the monoxides from MnO to NiO (Liu et al., 2020, J. Phys.: Condens. Matter 32, 015502). In our tests it is 0.7 eV too wide in TiO₂, whose shell is empty, and in LiCoO₂, whose cobalt has no moment, it is 6.5 eV where HSE06 gives 4.2.", "As the Fermi level rises through the gap, the defect's charge goes from +1 to 0. (+1/0) is shallow: no deeper state of its electron was found, and a hydrogen-like model with a calculated band mass of 0.28 free-electron masses binds it by under 0.01 eV. No negative state was found to be stable in the gap.", "Counting from the valence-band top, the study from r²SCAN's energies, in HSE06's gap of 0.7 eV, has (+1/0) shallow, under 0.01 eV from the conduction-band bottom by a hydrogen-like model.", "At a charge of +1, it has 2 Ru at 2.49 to 2.65 Å and 1 Te at 2.62 Å, where Te had 3 Ru at 2.67 Å and 1 Te at 2.82 Å (of which 1 Ru is now 3.17 Å away), and lies 0.4 Å off the site.", "This method can miss carriers that trap themselves on low-spin Co in its oxides, so it may miss one on Ru here, and a shallow level may in truth be deep. At a charge of −1 the extra electrons spread widely from each of the search's usual starting structures that settled in PBEsol, whose conduction band lies too low. So four distorted starting structures were relaxed again at a k-point where that band lies 0.76 eV higher. The lowest structure that kept those electrons localised wasn't the best at that charge back at the usual k-point. A DX centre isn't ruled out.", "The remaining notes are on the crystal's structure and ground state.", "The crystal lies 11 meV per atom above another structure of this formula, a measured one (COD 1528256) in space group Pnnm.", "In r²SCAN, a gap as narrow as this crystal's is often half the real one, or less."]}, "run_times": {"this_property": ["Our DFT code, r²SCAN DFPT permittivity and Born charges with their ground state (12 atoms, 128 k-points, further k-points of its own for the field's response): 1.9 min on 4 vCPUs (Intel Xeon 6975P-C).", "Our DFT code, RPA@r²SCAN dielectric matrix at one q-point with its ground state (12 atoms, 4 k-points, 1,115 empty bands, 150 eV screening cutoff): 22 s on 16 vCPUs (AMD EPYC).", "Our DFT code, DD-RSH-CAM single point, 2 runs (12 atoms, 54 k-points): 43 to 49 s each on 16 vCPUs (AMD EPYC).", "Our DFT code, DD-RSH-CAM's screened stand-in single point with band energies, 2 runs (12 atoms, 54 k-points, bands at 2 k-points): 78 to 80 s each on 16 vCPUs (AMD EPYC).", "Our DFT code, r²SCAN single point (12 atoms, 32 k-points): 6 s on 4 vCPUs (AMD EPYC).", "Our DFT code, HSE06 single point with band energies (12 atoms, 54 k-points, bands at 2 k-points): 60 s on 16 vCPUs (AMD EPYC).", "Our DFT code, HSE06 single point (12 atoms, 54 k-points): 33 s on 16 vCPUs (AMD EPYC).", "Our DFT code, r²SCAN single point with band energies (12 atoms, 5×5×5 k-mesh, bands at 4 k-points): 8 s on 4 vCPUs (AMD EPYC).", "Our DFT code, r²SCAN DFPT permittivity and Born charges with their ground state (12 atoms, 32 k-points): 7.3 min on 4 vCPUs (AMD EPYC).", "Our DFT code, r²SCAN DFPT Γ-point phonons with their ground state (12 atoms, 32 k-points): 5.4 min on 16 vCPUs (AMD EPYC).", "pydefect, finite-size charge corrections, 14 runs: 2 to 4 s each on 4 vCPUs, summing to 31 s.", "Its runs, timed or not, include those on the perfect crystal, and the semilocal search for the defect's structures."]}}